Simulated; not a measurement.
{"material": "amorphous Zr₀.₈Lu₀.₂O₁.₉ on GaN", "family": "amorphous insulators on GaN and silicon carbide", "design": {"channel": "GaN", "host": "Zr", "guest": "Lu", "share": 0.2, "nitrogen": 0}, "what": "one periodic stack of amorphous Zr₀.₈Lu₀.₂O₁.₉ and GaN(0001), with two interfaces", "formula": "Ga120Lu8Zr32H18N120O85", "method": "Quenched from the melt with the learned potential PET-MAD, and partly relaxed in r²SCAN with the channel's inner planes held. The barriers use this stack's line-up, HSE06 edges for the channel, and dielectric-dependent PBE0 edges for the vibrating glass. The channel is two mirrored halves, whose backs are capped with hydrogen and face each other across a gap.", "check_against_measurements": {"summary": "Barriers for holes were compared with 18 photoemission values from three groups, mostly of simple oxides on GaN. A change of insulator within one group's values was 0.63 eV off, against 1.03 eV for predicting no change, but among the metal oxides alone it was hardly better than predicting no change. Barriers for electrons failed the same check (1.6 eV off, no better than no change), and oxynitrides, the interface's own dipole and the other properties are unchecked.", "properties": {"barrier for holes": {"bar": "missed, with an error in a change of 0.63 eV, where 0.5 was allowed and predicting no change gives 1.03", "least_change_taken_as_resolved": "0.65 eV"}}, "failed": {"barrier for electrons": "an error in a change of 1.63 eV, against a bar of 0.50 and 1.60 for predicting no change"}}, "known_limit": "Against 12 measured cases on GaN and SiC, ten of this method's conduction edges were within about 0.8 eV, as often high as low. MgO's was about 3 eV too low, and that of an oxide of Al and Ti 1.5 eV too high. So a change in the barrier for electrons between insulators was no better than predicting none.", "caveats": ["By our own rule, a cell is partly crystallised if its cations' strongest Bragg peak is over half a perfect crystal's. Glassy ones have 0.15 to 0.4 of it, and some lie between.", "The hybrid's gaps of these glasses can miss those of real films by about 2 eV either way. Silica's is 9.9 eV against a measured 8.9 (Afanas'ev and Stesmans, 2000), and MgO's barriers on GaN are 2.3 eV for holes and 0.1 for electrons, against a measured 1.2 and 2.8 (Supardan and colleagues, 2019)."], "against_photoemission": "This very pair wasn't compared. In the check's ZrO₂ on GaN, the insulator's conduction edge over the channel's valence edge is 0.32 eV below one group's measured value, and the barrier for holes is 0.75 eV above one group's measured value. This design may miss by another amount.", "quench_ps": 13.8, "partly_crystallised": false, "strongest_bragg_peak_of_the_cations": 0.236, "barriers_ev": {"electrons": 1.565, "holes": 0.949}, "r2scan_gap_at_one_k_point_ev": 2.273, "largest_force_left_ev_angstrom": 0.054, "structure_from_learned_potential": {"lattice_angstrom": [[9.567, 5.524, 0.0], [-9.567, 5.524, 0.0], [0.0, 0.0, 47.275]], "sites_fractional": [["Ga", 0.0014, 0.4992, 0.5947], ["Ga", 0.1651, 0.8298, 0.5941], ["Ga", 0.9921, 0.9887, 0.5919], ["Ga", 0.1643, 0.3312, 0.59], ["Ga", 0.334, 0.6638, 0.5948], ["Ga", 0.3349, 0.1655, 0.5906], ["Ga", 0.5002, 0.5003, 0.5945], ["Ga", 0.6664, 0.8321, 0.5923], ["Ga", 0.4976, 0.9974, 0.5932], ["Ga", 0.6657, 0.3318, 0.5942], ["Ga", 0.8352, 0.6636, 0.5949], ["Ga", 0.8345, 0.1701, 0.5928], ["N", 0.1676, 0.6636, 0.5806], ["N", 0.3325, 0.9966, 0.5795], ["N", 0.1631, 0.1596, 0.5795], ["N", 0.3345, 0.4999, 0.5796], ["N", 0.4978, 0.8312, 0.5802], ["N", 0.5017, 0.3353, 0.58], ["N", 0.6692, 0.6663, 0.5804], ["N", 0.8314, 0.0011, 0.5797], ["N", 0.6637, 0.1642, 0.58], ["N", 0.8331, 0.4963, 0.5807], ["N", 0.0, 0.8277, 0.5792], ["N", 0.9976, 0.3336, 0.5788], ["Ga", 0.1668, 0.6661, 0.5392], ["Ga", 0.3332, 0.9989, 0.5383], ["Ga", 0.166, 0.1651, 0.5381], ["Ga", 0.3343, 0.501, 0.5385], ["Ga", 0.4991, 0.8329, 0.5387], ["Ga", 0.5014, 0.3349, 0.5386], ["Ga", 0.6675, 0.6666, 0.539], ["Ga", 0.8333, 0.0006, 0.5384], ["Ga", 0.6663, 0.1665, 0.5387], ["Ga", 0.8337, 0.4996, 0.5392], ["Ga", 1.0, 0.8317, 0.5384], ["Ga", 0.9992, 0.3339, 0.538], ["N", 0.0, 0.5, 0.525], ["N", 0.1667, 0.8333, 0.525], ["N", 0.0, 0.0, 0.525], ["N", 0.1667, 0.3333, 0.525], ["N", 0.3333, 0.6667, 0.525], ["N", 0.3333, 0.1667, 0.525], ["N", 0.5, 0.5, 0.525], ["N", 0.6667, 0.8333, 0.525], ["N", 0.5, 0.0, 0.525], ["N", 0.6667, 0.3333, 0.525], ["N", 0.8333, 0.6667, 0.525], ["N", 0.8333, 0.1667, 0.525], ["Ga", 0.0, 0.5, 0.4836], ["Ga", 0.1667, 0.8333, 0.4836], ["Ga", 0.0, 0.0, 0.4836], ["Ga", 0.1667, 0.3333, 0.4836], ["Ga", 0.3333, 0.6667, 0.4836], ["Ga", 0.3333, 0.1667, 0.4836], ["Ga", 0.5, 0.5, 0.4836], ["Ga", 0.6667, 0.8333, 0.4836], ["Ga", 0.5, 0.0, 0.4836], ["Ga", 0.6667, 0.3333, 0.4836], ["Ga", 0.8333, 0.6667, 0.4836], ["Ga", 0.8333, 0.1667, 0.4836], ["N", 0.1667, 0.6667, 0.4701], ["N", 0.3333, 1.0, 0.4701], ["N", 0.1667, 0.1667, 0.4701], ["N", 0.3333, 0.5, 0.4701], ["N", 0.5, 0.8333, 0.4701], ["N", 0.5, 0.3333, 0.4701], ["N", 0.6667, 0.6667, 0.4701], ["N", 0.8333, 1.0, 0.4701], ["N", 0.6667, 0.1667, 0.4701], ["N", 0.8333, 0.5, 0.4701], ["N", 0.0, 0.8333, 0.4701], ["N", 1.0, 0.3333, 0.4701], ["Ga", 0.1667, 0.6667, 0.4287], ["Ga", 0.3333, 1.0, 0.4287], ["Ga", 0.1667, 0.1667, 0.4287], ["Ga", 0.3333, 0.5, 0.4287], ["Ga", 0.5, 0.8333, 0.4287], ["Ga", 0.5, 0.3333, 0.4287], ["Ga", 0.6667, 0.6667, 0.4287], ["Ga", 0.8333, 1.0, 0.4287], ["Ga", 0.6667, 0.1667, 0.4287], ["Ga", 0.8333, 0.5, 0.4287], ["Ga", 0.0, 0.8333, 0.4287], ["Ga", 1.0, 0.3333, 0.4287], ["N", 0.0, 0.5, 0.4151], ["N", 0.1667, 0.8333, 0.4151], ["N", 0.0, 0.0, 0.4151], ["N", 0.1667, 0.3333, 0.4151], ["N", 0.3333, 0.6667, 0.4151], ["N", 0.3333, 0.1667, 0.4151], ["N", 0.5, 0.5, 0.4151], ["N", 0.6667, 0.8333, 0.4151], ["N", 0.5, 0.0, 0.4151], ["N", 0.6667, 0.3333, 0.4151], ["N", 0.8333, 0.6667, 0.4151], ["N", 0.8333, 0.1667, 0.4151], ["Ga", 0.0, 0.5, 0.3737], ["Ga", 0.1667, 0.8333, 0.3737], ["Ga", 0.0, 0.0, 0.3737], ["Ga", 0.1667, 0.3333, 0.3737], ["Ga", 0.3333, 0.6667, 0.3737], ["Ga", 0.3333, 0.1667, 0.3737], ["Ga", 0.5, 0.5, 0.3737], ["Ga", 0.6667, 0.8333, 0.3737], ["Ga", 0.5, 0.0, 0.3737], ["Ga", 0.6667, 0.3333, 0.3737], ["Ga", 0.8333, 0.6667, 0.3737], ["Ga", 0.8333, 0.1667, 0.3737], ["N", 0.1667, 0.6667, 0.3602], ["N", 0.3333, 1.0, 0.3602], ["N", 0.1667, 0.1667, 0.3602], ["N", 0.3333, 0.5, 0.3602], ["N", 0.5, 0.8333, 0.3602], ["N", 0.5, 0.3333, 0.3602], ["N", 0.6667, 0.6667, 0.3602], ["N", 0.8333, 1.0, 0.3602], ["N", 0.6667, 0.1667, 0.3602], ["N", 0.8333, 0.5, 0.3602], ["N", 0.0, 0.8333, 0.3602], ["N", 1.0, 0.3333, 0.3602], ["H", 0.3333, 1.0, 0.3386], ["H", 0.1667, 0.1667, 0.3386], ["H", 0.3333, 0.5, 0.3386], ["H", 0.5, 0.8333, 0.3386], ["H", 0.6667, 0.6667, 0.3386], ["H", 0.6667, 0.1667, 0.3386], ["H", 0.8333, 0.5, 0.3386], ["H", 0.0, 0.8333, 0.3386], ["H", 1.0, 0.3333, 0.3386], ["Ga", 0.0005, 0.5013, 0.0009], ["Ga", 0.169, 0.8331, 0.0015], ["Ga", 0.0008, 0.0033, 0.9986], ["Ga", 0.1671, 0.3361, 0.0002], ["Ga", 0.3348, 0.6686, 0.0009], ["Ga", 0.3326, 0.1656, 0.0004], ["Ga", 0.4992, 0.5015, 0.0023], ["Ga", 0.668, 0.8339, 0.0006], ["Ga", 0.5028, 0.0023, 0.0009], ["Ga", 0.6652, 0.3329, 0.9992], ["Ga", 0.8324, 0.666, 0.0014], ["Ga", 0.8359, 0.1697, 0.9992], ["N", 0.167, 0.6656, 0.0144], ["N", 0.3344, 0.0003, 0.014], ["N", 0.1663, 0.1687, 0.0136], ["N", 0.332, 0.5011, 0.0141], ["N", 0.5016, 0.8351, 0.0139], ["N", 0.4997, 0.3329, 0.0135], ["N", 0.6681, 0.6679, 0.0145], ["N", 0.8354, 0.0034, 0.0134], ["N", 0.6694, 0.1695, 0.013], ["N", 0.832, 0.498, 0.0137], ["N", 0.0009, 0.8357, 0.0126], ["N", 0.0007, 0.335, 0.0134], ["Ga", 0.1667, 0.6662, 0.0554], ["Ga", 0.3337, 0.0002, 0.0552], ["Ga", 0.1665, 0.1669, 0.0547], ["Ga", 0.3329, 0.5001, 0.0553], ["Ga", 0.5005, 0.8337, 0.0551], ["Ga", 0.5002, 0.3329, 0.0549], ["Ga", 0.6673, 0.6673, 0.0554], ["Ga", 0.8341, 0.0009, 0.0546], ["Ga", 0.6677, 0.1676, 0.0546], ["Ga", 0.833, 0.4992, 0.055], ["Ga", 0.0003, 0.8346, 0.0546], ["Ga", 0.0001, 0.333, 0.0548], ["N", 0.0, 0.5, 0.0685], ["N", 0.1667, 0.8333, 0.0685], ["N", 0.0, 0.0, 0.0685], ["N", 0.1667, 0.3333, 0.0685], ["N", 0.3333, 0.6667, 0.0685], ["N", 0.3333, 0.1667, 0.0685], ["N", 0.5, 0.5, 0.0685], ["N", 0.6667, 0.8333, 0.0685], ["N", 0.5, 0.0, 0.0685], ["N", 0.6667, 0.3333, 0.0685], ["N", 0.8333, 0.6667, 0.0685], ["N", 0.8333, 0.1667, 0.0685], ["Ga", 0.0, 0.5, 0.1099], ["Ga", 0.1667, 0.8333, 0.1099], ["Ga", 0.0, 0.0, 0.1099], ["Ga", 0.1667, 0.3333, 0.1099], ["Ga", 0.3333, 0.6667, 0.1099], ["Ga", 0.3333, 0.1667, 0.1099], ["Ga", 0.5, 0.5, 0.1099], ["Ga", 0.6667, 0.8333, 0.1099], ["Ga", 0.5, 0.0, 0.1099], ["Ga", 0.6667, 0.3333, 0.1099], ["Ga", 0.8333, 0.6667, 0.1099], ["Ga", 0.8333, 0.1667, 0.1099], ["N", 0.1667, 0.6667, 0.1234], ["N", 0.3333, 1.0, 0.1234], ["N", 0.1667, 0.1667, 0.1234], ["N", 0.3333, 0.5, 0.1234], ["N", 0.5, 0.8333, 0.1234], ["N", 0.5, 0.3333, 0.1234], ["N", 0.6667, 0.6667, 0.1234], ["N", 0.8333, 1.0, 0.1234], ["N", 0.6667, 0.1667, 0.1234], ["N", 0.8333, 0.5, 0.1234], ["N", 0.0, 0.8333, 0.1234], ["N", 1.0, 0.3333, 0.1234], ["Ga", 0.1667, 0.6667, 0.1648], ["Ga", 0.3333, 1.0, 0.1648], ["Ga", 0.1667, 0.1667, 0.1648], ["Ga", 0.3333, 0.5, 0.1648], ["Ga", 0.5, 0.8333, 0.1648], ["Ga", 0.5, 0.3333, 0.1648], ["Ga", 0.6667, 0.6667, 0.1648], ["Ga", 0.8333, 1.0, 0.1648], ["Ga", 0.6667, 0.1667, 0.1648], ["Ga", 0.8333, 0.5, 0.1648], ["Ga", 0.0, 0.8333, 0.1648], ["Ga", 1.0, 0.3333, 0.1648], ["N", 0.0, 0.5, 0.1784], ["N", 0.1667, 0.8333, 0.1784], ["N", 0.0, 0.0, 0.1784], ["N", 0.1667, 0.3333, 0.1784], ["N", 0.3333, 0.6667, 0.1784], ["N", 0.3333, 0.1667, 0.1784], ["N", 0.5, 0.5, 0.1784], ["N", 0.6667, 0.8333, 0.1784], ["N", 0.5, 0.0, 0.1784], ["N", 0.6667, 0.3333, 0.1784], ["N", 0.8333, 0.6667, 0.1784], ["N", 0.8333, 0.1667, 0.1784], ["Ga", 0.0, 0.5, 0.2197], ["Ga", 0.1667, 0.8333, 0.2197], ["Ga", 0.0, 0.0, 0.2197], ["Ga", 0.1667, 0.3333, 0.2197], ["Ga", 0.3333, 0.6667, 0.2197], ["Ga", 0.3333, 0.1667, 0.2197], ["Ga", 0.5, 0.5, 0.2197], ["Ga", 0.6667, 0.8333, 0.2197], ["Ga", 0.5, 0.0, 0.2197], ["Ga", 0.6667, 0.3333, 0.2197], ["Ga", 0.8333, 0.6667, 0.2197], ["Ga", 0.8333, 0.1667, 0.2197], ["N", 0.1667, 0.6667, 0.2333], ["N", 0.3333, 1.0, 0.2333], ["N", 0.1667, 0.1667, 0.2333], ["N", 0.3333, 0.5, 0.2333], ["N", 0.5, 0.8333, 0.2333], ["N", 0.5, 0.3333, 0.2333], ["N", 0.6667, 0.6667, 0.2333], ["N", 0.8333, 1.0, 0.2333], ["N", 0.6667, 0.1667, 0.2333], ["N", 0.8333, 0.5, 0.2333], ["N", 0.0, 0.8333, 0.2333], ["N", 1.0, 0.3333, 0.2333], ["H", 0.3333, 1.0, 0.2549], ["H", 0.1667, 0.1667, 0.2549], ["H", 0.3333, 0.5, 0.2549], ["H", 0.5, 0.8333, 0.2549], ["H", 0.6667, 0.6667, 0.2549], ["H", 0.6667, 0.1667, 0.2549], ["H", 0.8333, 0.5, 0.2549], ["H", 0.0, 0.8333, 0.2549], ["H", 1.0, 0.3333, 0.2549], ["Zr", 0.6821, 0.0096, 0.6547], ["O", 0.7967, 0.4364, 0.695], ["O", 0.2207, 0.8113, 0.8558], ["O", 0.0162, 0.7648, 0.6951], ["Zr", 0.8185, 0.1308, 0.7699], ["O", 0.8047, 0.6391, 0.7527], ["O", 0.0615, 0.924, 0.8614], ["O", 0.8449, 0.1834, 0.9594], ["O", 0.4228, 0.0395, 0.9108], ["O", 0.5009, 0.4902, 0.8576], ["O", 0.6474, 0.3297, 0.9593], ["Lu", 0.1791, 0.4632, 0.6592], ["O", 0.2022, 0.1239, 0.8962], ["O", 0.8461, 0.619, 0.8542], ["Zr", 0.3505, 0.853, 0.9368], ["O", 0.5753, 0.6104, 0.9132], ["Lu", 0.0044, 0.1654, 0.7036], ["O", 0.5025, 0.522, 0.6328], ["Zr", 0.5376, 0.6673, 0.66], ["O", 0.502, 0.0109, 0.9616], ["O", 0.7202, 0.7287, 0.6788], ["O", 0.3798, 0.018, 0.8047], ["O", 0.5149, 0.8491, 0.6788], ["Lu", 0.9325, 0.5945, 0.7267], ["O", 0.1142, 0.6029, 0.7414], ["Zr", 0.6216, 0.166, 0.9288], ["O", 0.2994, 0.9844, 0.7442], ["O", 0.7572, 0.9398, 0.7451], ["O", 0.0343, 0.8959, 0.7482], ["O", 0.0203, 0.5437, 0.9085], ["Zr", 0.6446, 0.4701, 0.7718], ["O", 0.172, 0.816, 0.9109], ["Zr", 0.6803, 0.9458, 0.829], ["O", 0.2148, 0.6502, 0.6855], ["Zr", 0.8371, 0.4551, 0.8806], ["Zr", 0.6413, 0.284, 0.719], ["O", 0.0014, 0.5056, 0.961], ["O", 0.6486, 0.1649, 0.6803], ["O", 0.1964, 0.4618, 0.9095], ["Zr", 0.4832, 0.1672, 0.6572], ["O", 0.9769, 0.9661, 0.6307], ["O", 0.1802, 0.823, 0.6324], ["O", 0.9901, 0.21, 0.746], ["Zr", 0.2779, 0.615, 0.7246], ["O", 0.0047, 0.4807, 0.856], ["O", 0.3209, 0.4431, 0.8008], ["Zr", 0.474, 0.5992, 0.821], ["O", 0.3402, 0.166, 0.6302], ["O", 0.9801, 0.8524, 0.8046], ["O", 0.6611, 0.1188, 0.7391], ["Zr", 0.2612, 0.979, 0.8815], ["O", 0.8421, 0.8932, 0.9005], ["Lu", 0.7162, 0.6852, 0.8786], ["O", 0.3813, 0.7302, 0.9092], ["O", 0.8173, 0.3039, 0.9114], ["Zr", 0.1866, 0.1896, 0.9386], ["O", 0.1674, 0.3466, 0.9599], ["Zr", 0.5511, 0.1732, 0.8261], ["Zr", 0.6162, 0.938, 0.7195], ["Zr", 0.1937, 0.9619, 0.7794], ["O", 0.66, 0.7757, 0.8466], ["O", 0.6642, 0.0212, 0.9171], ["O", 0.3057, 0.1519, 0.9621], ["O", 0.1726, 0.8067, 0.9626], ["Zr", 0.8428, 0.3562, 0.6593], ["O", 0.1922, 0.1396, 0.7868], ["Zr", 0.3519, 0.8228, 0.8202], ["O", 0.789, 0.0243, 0.6894], ["O", 0.8117, 0.9841, 0.7965], ["O", 0.3641, 0.3624, 0.9195], ["O", 0.5211, 0.974, 0.8441], ["Zr", 0.0017, 0.6677, 0.9374], ["O", 0.2764, 0.4368, 0.7409], ["Zr", 0.1705, 0.2972, 0.7753], ["O", 0.4935, 0.9965, 0.6341], ["Zr", 0.9878, 0.0483, 0.8791], ["O", 0.8291, 0.6414, 0.9621], ["O", 0.8231, 0.6034, 0.9101], ["O", 0.1479, 0.3138, 0.6279], ["O", 0.1599, 0.7678, 0.8021], ["O", 0.8583, 0.6666, 0.6329], ["O", 0.2068, 0.1693, 0.725], ["Lu", 0.8314, 0.8231, 0.7716], ["O", 0.8186, 0.1794, 0.6323], ["Lu", 0.2057, 0.6192, 0.8788], ["O", 0.0038, 0.0287, 0.9593], ["O", 0.0486, 0.0104, 0.683], ["Lu", 0.1548, 0.1464, 0.6469], ["O", 0.0, 0.2825, 0.7961], ["O", 0.6884, 0.8468, 0.9624], ["O", 0.5167, 0.3657, 0.7397], ["Zr", 0.0058, 0.3634, 0.9312], ["O", 0.5912, 0.338, 0.8039], ["O", 0.716, 0.1521, 0.807], ["Zr", 0.3099, 0.8171, 0.6595], ["O", 0.3281, 0.643, 0.842], ["O", 0.7653, 0.3918, 0.7509], ["Lu", 0.9024, 0.2872, 0.8334], ["Zr", 0.6483, 0.5026, 0.9387], ["O", 0.9812, 0.3316, 0.6824], ["O", 0.5104, 0.7986, 0.8043], ["Zr", 0.3577, 0.3537, 0.711], ["Zr", 0.8077, 0.995, 0.937], ["O", 0.2035, 0.2953, 0.6802], ["O", 0.5047, 0.5191, 0.9636], ["O", 0.3479, 0.6819, 0.9616], ["O", 0.3421, 0.6649, 0.6349], ["O", 0.3273, 0.99, 0.681], ["Zr", 0.4347, 0.3282, 0.8829], ["O", 0.631, 0.6272, 0.7926], ["O", 0.9982, 0.1721, 0.9135], ["O", 0.6584, 0.3137, 0.6338], ["O", 0.3942, 0.5475, 0.6908], ["O", 0.7246, 0.295, 0.8538], ["Zr", 0.0233, 0.7608, 0.8339], ["Zr", 0.1638, 0.9638, 0.7138], ["O", 0.4453, 0.7846, 0.7369], ["O", 0.6581, 0.8441, 0.6315], ["O", 0.4826, 0.2845, 0.6894], ["O", 0.8808, 0.1007, 0.8526], ["Zr", 0.3847, 0.5633, 0.9316], ["Zr", 0.9113, 0.8038, 0.6632], ["O", 0.0046, 0.4814, 0.6341], ["O", 0.4058, 0.1606, 0.8591], ["O", 0.6055, 0.3541, 0.9033]]}, "structure_after_r2scan": {"lattice_angstrom": [[9.567, 5.524, 0.0], [-9.567, 5.524, 0.0], [0.0, 0.0, 47.275]], "sites_fractional": [["Ga", 0.0007, 0.4983, 0.5947], ["Ga", 0.1648, 0.8291, 0.5941], ["Ga", 0.9921, 0.9885, 0.5923], ["Ga", 0.1641, 0.3306, 0.5902], ["Ga", 0.3332, 0.6631, 0.5949], ["Ga", 0.3341, 0.165, 0.5908], ["Ga", 0.5001, 0.5003, 0.5945], ["Ga", 0.6658, 0.8315, 0.5923], ["Ga", 0.497, 0.9969, 0.5932], ["Ga", 0.6649, 0.3311, 0.5942], ["Ga", 0.8351, 0.6636, 0.5951], ["Ga", 0.8336, 0.1692, 0.5926], ["N", 0.167, 0.6629, 0.5806], ["N", 0.332, 0.9964, 0.5796], ["N", 0.1629, 0.1593, 0.5795], ["N", 0.3341, 0.4995, 0.5797], ["N", 0.4972, 0.8307, 0.5802], ["N", 0.5011, 0.3348, 0.58], ["N", 0.6691, 0.6661, 0.5804], ["N", 0.8313, 0.0004, 0.5797], ["N", 0.663, 0.1639, 0.5799], ["N", 0.8326, 0.496, 0.5809], ["N", 0.9998, 0.8274, 0.5793], ["N", 0.9974, 0.3329, 0.5788], ["Ga", 0.1668, 0.6658, 0.5393], ["Ga", 0.3329, 0.9987, 0.5385], ["Ga", 0.1658, 0.1652, 0.5382], ["Ga", 0.3344, 0.5011, 0.5387], ["Ga", 0.4991, 0.8328, 0.5388], ["Ga", 0.5011, 0.3346, 0.5387], ["Ga", 0.6676, 0.6664, 0.5391], ["Ga", 0.8331, 0.0004, 0.5384], ["Ga", 0.6659, 0.1664, 0.5387], ["Ga", 0.8336, 0.4998, 0.5394], ["Ga", 0.0, 0.8319, 0.5386], ["Ga", 0.9991, 0.3338, 0.5381], ["N", 0.0, 0.5, 0.525], ["N", 0.1667, 0.8333, 0.525], ["N", 0.0, 0.0, 0.525], ["N", 0.1667, 0.3333, 0.525], ["N", 0.3333, 0.6667, 0.525], ["N", 0.3333, 0.1667, 0.525], ["N", 0.5, 0.5, 0.525], ["N", 0.6667, 0.8333, 0.525], ["N", 0.5, 0.0, 0.525], ["N", 0.6667, 0.3333, 0.525], ["N", 0.8333, 0.6667, 0.525], ["N", 0.8333, 0.1667, 0.525], ["Ga", 0.0, 0.5, 0.4836], ["Ga", 0.1667, 0.8333, 0.4836], ["Ga", 0.0, 0.0, 0.4836], ["Ga", 0.1667, 0.3333, 0.4836], ["Ga", 0.3333, 0.6667, 0.4836], ["Ga", 0.3333, 0.1667, 0.4836], ["Ga", 0.5, 0.5, 0.4836], ["Ga", 0.6667, 0.8333, 0.4836], ["Ga", 0.5, 0.0, 0.4836], ["Ga", 0.6667, 0.3333, 0.4836], ["Ga", 0.8333, 0.6667, 0.4836], ["Ga", 0.8333, 0.1667, 0.4836], ["N", 0.1667, 0.6667, 0.4701], ["N", 0.3333, 1.0, 0.4701], ["N", 0.1667, 0.1667, 0.4701], ["N", 0.3333, 0.5, 0.4701], ["N", 0.5, 0.8333, 0.4701], ["N", 0.5, 0.3333, 0.4701], ["N", 0.6667, 0.6667, 0.4701], ["N", 0.8333, 1.0, 0.4701], ["N", 0.6667, 0.1667, 0.4701], ["N", 0.8333, 0.5, 0.4701], ["N", 0.0, 0.8333, 0.4701], ["N", 1.0, 0.3333, 0.4701], ["Ga", 0.1667, 0.6667, 0.4287], ["Ga", 0.3333, 1.0, 0.4287], ["Ga", 0.1667, 0.1667, 0.4287], ["Ga", 0.3333, 0.5, 0.4287], ["Ga", 0.5, 0.8333, 0.4287], ["Ga", 0.5, 0.3333, 0.4287], ["Ga", 0.6667, 0.6667, 0.4287], ["Ga", 0.8333, 1.0, 0.4287], ["Ga", 0.6667, 0.1667, 0.4287], ["Ga", 0.8333, 0.5, 0.4287], ["Ga", 0.0, 0.8333, 0.4287], ["Ga", 1.0, 0.3333, 0.4287], ["N", 0.0, 0.5, 0.4151], ["N", 0.1667, 0.8333, 0.4151], ["N", 0.0, 0.0, 0.4151], ["N", 0.1667, 0.3333, 0.4151], ["N", 0.3333, 0.6667, 0.4151], ["N", 0.3333, 0.1667, 0.4151], ["N", 0.5, 0.5, 0.4151], ["N", 0.6667, 0.8333, 0.4151], ["N", 0.5, 0.0, 0.4151], ["N", 0.6667, 0.3333, 0.4151], ["N", 0.8333, 0.6667, 0.4151], ["N", 0.8333, 0.1667, 0.4151], ["Ga", 0.0, 0.5, 0.3737], ["Ga", 0.1667, 0.8333, 0.3737], ["Ga", 0.0, 0.0, 0.3737], ["Ga", 0.1667, 0.3333, 0.3737], ["Ga", 0.3333, 0.6667, 0.3737], ["Ga", 0.3333, 0.1667, 0.3737], ["Ga", 0.5, 0.5, 0.3737], ["Ga", 0.6667, 0.8333, 0.3737], ["Ga", 0.5, 0.0, 0.3737], ["Ga", 0.6667, 0.3333, 0.3737], ["Ga", 0.8333, 0.6667, 0.3737], ["Ga", 0.8333, 0.1667, 0.3737], ["N", 0.1667, 0.6667, 0.3602], ["N", 0.3333, 1.0, 0.3602], ["N", 0.1667, 0.1667, 0.3602], ["N", 0.3333, 0.5, 0.3602], ["N", 0.5, 0.8333, 0.3602], ["N", 0.5, 0.3333, 0.3602], ["N", 0.6667, 0.6667, 0.3602], ["N", 0.8333, 1.0, 0.3602], ["N", 0.6667, 0.1667, 0.3602], ["N", 0.8333, 0.5, 0.3602], ["N", 0.0, 0.8333, 0.3602], ["N", 1.0, 0.3333, 0.3602], ["H", 0.3333, 1.0, 0.3386], ["H", 0.1667, 0.1667, 0.3386], ["H", 0.3333, 0.5, 0.3386], ["H", 0.5, 0.8333, 0.3386], ["H", 0.6667, 0.6667, 0.3386], ["H", 0.6667, 0.1667, 0.3386], ["H", 0.8333, 0.5, 0.3386], ["H", 0.0, 0.8333, 0.3386], ["H", 1.0, 0.3333, 0.3386], ["Ga", 0.0013, 0.5031, 0.0007], ["Ga", 0.1715, 0.8358, 0.0008], ["Ga", 0.0002, 0.0047, 0.9992], ["Ga", 0.168, 0.3384, 0.9996], ["Ga", 0.3355, 0.67, 0.0002], ["Ga", 0.3338, 0.1681, 0.0006], ["Ga", 0.4994, 0.5021, 0.0012], ["Ga", 0.668, 0.8349, 0.0002], ["Ga", 0.5031, 0.0045, 0.0008], ["Ga", 0.6666, 0.335, 0.9996], ["Ga", 0.8349, 0.6686, 0.0016], ["Ga", 0.8358, 0.1712, 0.9992], ["N", 0.1683, 0.6677, 0.0142], ["N", 0.3352, 0.0025, 0.0141], ["N", 0.1667, 0.171, 0.0135], ["N", 0.3336, 0.5028, 0.0137], ["N", 0.502, 0.8365, 0.0137], ["N", 0.501, 0.3353, 0.0137], ["N", 0.6682, 0.6685, 0.014], ["N", 0.8345, 0.0044, 0.0135], ["N", 0.67, 0.1712, 0.0133], ["N", 0.8335, 0.5002, 0.0139], ["N", 0.0032, 0.838, 0.0127], ["N", 0.0015, 0.3365, 0.0132], ["Ga", 0.167, 0.6666, 0.0551], ["Ga", 0.3336, 0.0004, 0.0551], ["Ga", 0.1664, 0.1673, 0.0546], ["Ga", 0.3329, 0.5002, 0.0549], ["Ga", 0.5004, 0.8337, 0.0548], ["Ga", 0.5003, 0.3334, 0.0549], ["Ga", 0.6668, 0.6671, 0.0551], ["Ga", 0.8337, 0.0009, 0.0546], ["Ga", 0.6675, 0.1675, 0.0547], ["Ga", 0.8331, 0.4994, 0.055], ["Ga", 0.0007, 0.8346, 0.0546], ["Ga", 0.0002, 0.3334, 0.0547], ["N", 0.0, 0.5, 0.0685], ["N", 0.1667, 0.8333, 0.0685], ["N", 0.0, 0.0, 0.0685], ["N", 0.1667, 0.3333, 0.0685], ["N", 0.3333, 0.6667, 0.0685], ["N", 0.3333, 0.1667, 0.0685], ["N", 0.5, 0.5, 0.0685], ["N", 0.6667, 0.8333, 0.0685], ["N", 0.5, 0.0, 0.0685], ["N", 0.6667, 0.3333, 0.0685], ["N", 0.8333, 0.6667, 0.0685], ["N", 0.8333, 0.1667, 0.0685], ["Ga", 0.0, 0.5, 0.1099], ["Ga", 0.1667, 0.8333, 0.1099], ["Ga", 0.0, 0.0, 0.1099], ["Ga", 0.1667, 0.3333, 0.1099], ["Ga", 0.3333, 0.6667, 0.1099], ["Ga", 0.3333, 0.1667, 0.1099], ["Ga", 0.5, 0.5, 0.1099], ["Ga", 0.6667, 0.8333, 0.1099], ["Ga", 0.5, 0.0, 0.1099], ["Ga", 0.6667, 0.3333, 0.1099], ["Ga", 0.8333, 0.6667, 0.1099], ["Ga", 0.8333, 0.1667, 0.1099], ["N", 0.1667, 0.6667, 0.1234], ["N", 0.3333, 1.0, 0.1234], ["N", 0.1667, 0.1667, 0.1234], ["N", 0.3333, 0.5, 0.1234], ["N", 0.5, 0.8333, 0.1234], ["N", 0.5, 0.3333, 0.1234], ["N", 0.6667, 0.6667, 0.1234], ["N", 0.8333, 1.0, 0.1234], ["N", 0.6667, 0.1667, 0.1234], ["N", 0.8333, 0.5, 0.1234], ["N", 0.0, 0.8333, 0.1234], ["N", 1.0, 0.3333, 0.1234], ["Ga", 0.1667, 0.6667, 0.1648], ["Ga", 0.3333, 1.0, 0.1648], ["Ga", 0.1667, 0.1667, 0.1648], ["Ga", 0.3333, 0.5, 0.1648], ["Ga", 0.5, 0.8333, 0.1648], ["Ga", 0.5, 0.3333, 0.1648], ["Ga", 0.6667, 0.6667, 0.1648], ["Ga", 0.8333, 1.0, 0.1648], ["Ga", 0.6667, 0.1667, 0.1648], ["Ga", 0.8333, 0.5, 0.1648], ["Ga", 0.0, 0.8333, 0.1648], ["Ga", 1.0, 0.3333, 0.1648], ["N", 0.0, 0.5, 0.1784], ["N", 0.1667, 0.8333, 0.1784], ["N", 0.0, 0.0, 0.1784], ["N", 0.1667, 0.3333, 0.1784], ["N", 0.3333, 0.6667, 0.1784], ["N", 0.3333, 0.1667, 0.1784], ["N", 0.5, 0.5, 0.1784], ["N", 0.6667, 0.8333, 0.1784], ["N", 0.5, 0.0, 0.1784], ["N", 0.6667, 0.3333, 0.1784], ["N", 0.8333, 0.6667, 0.1784], ["N", 0.8333, 0.1667, 0.1784], ["Ga", 0.0, 0.5, 0.2197], ["Ga", 0.1667, 0.8333, 0.2197], ["Ga", 0.0, 0.0, 0.2197], ["Ga", 0.1667, 0.3333, 0.2197], ["Ga", 0.3333, 0.6667, 0.2197], ["Ga", 0.3333, 0.1667, 0.2197], ["Ga", 0.5, 0.5, 0.2197], ["Ga", 0.6667, 0.8333, 0.2197], ["Ga", 0.5, 0.0, 0.2197], ["Ga", 0.6667, 0.3333, 0.2197], ["Ga", 0.8333, 0.6667, 0.2197], ["Ga", 0.8333, 0.1667, 0.2197], ["N", 0.1667, 0.6667, 0.2333], ["N", 0.3333, 1.0, 0.2333], ["N", 0.1667, 0.1667, 0.2333], ["N", 0.3333, 0.5, 0.2333], ["N", 0.5, 0.8333, 0.2333], ["N", 0.5, 0.3333, 0.2333], ["N", 0.6667, 0.6667, 0.2333], ["N", 0.8333, 1.0, 0.2333], ["N", 0.6667, 0.1667, 0.2333], ["N", 0.8333, 0.5, 0.2333], ["N", 0.0, 0.8333, 0.2333], ["N", 1.0, 0.3333, 0.2333], ["H", 0.3333, 1.0, 0.2549], ["H", 0.1667, 0.1667, 0.2549], ["H", 0.3333, 0.5, 0.2549], ["H", 0.5, 0.8333, 0.2549], ["H", 0.6667, 0.6667, 0.2549], ["H", 0.6667, 0.1667, 0.2549], ["H", 0.8333, 0.5, 0.2549], ["H", 0.0, 0.8333, 0.2549], ["H", 1.0, 0.3333, 0.2549], ["Zr", 0.6811, 0.009, 0.6544], ["O", 0.7983, 0.438, 0.6949], ["O", 0.2212, 0.8231, 0.8554], ["O", 0.0151, 0.7635, 0.6962], ["Zr", 0.8218, 0.1436, 0.7696], ["O", 0.8219, 0.6467, 0.7548], ["O", 0.0633, 0.9355, 0.8596], ["O", 0.8422, 0.1854, 0.9595], ["O", 0.4267, 0.0436, 0.9107], ["O", 0.5199, 0.5114, 0.8548], ["O", 0.6549, 0.3373, 0.9599], ["Lu", 0.1752, 0.4615, 0.6596], ["O", 0.1656, 0.0745, 0.903], ["O", 0.8476, 0.628, 0.8545], ["Zr", 0.365, 0.8556, 0.9358], ["O", 0.5625, 0.5802, 0.9102], ["Lu", 0.0019, 0.1639, 0.7043], ["O", 0.5051, 0.5231, 0.6327], ["Zr", 0.5372, 0.6671, 0.6599], ["O", 0.5031, 0.0168, 0.962], ["O", 0.7193, 0.729, 0.679], ["O", 0.3795, 0.0328, 0.8058], ["O", 0.5145, 0.85, 0.6786], ["Lu", 0.9379, 0.5896, 0.7274], ["O", 0.1183, 0.5937, 0.7421], ["Zr", 0.6232, 0.1729, 0.929], ["O", 0.2938, 0.9773, 0.7452], ["O", 0.7645, 0.9519, 0.7444], ["O", 0.0345, 0.9142, 0.7484], ["O", 0.0165, 0.5447, 0.9087], ["Zr", 0.652, 0.48, 0.7715], ["O", 0.1888, 0.8066, 0.9096], ["Zr", 0.6855, 0.9621, 0.8288], ["O", 0.2147, 0.6504, 0.686], ["Zr", 0.8409, 0.4653, 0.8808], ["Zr", 0.6427, 0.2878, 0.7188], ["O", 0.0032, 0.5094, 0.9611], ["O", 0.6488, 0.1656, 0.6801], ["O", 0.1911, 0.4688, 0.9093], ["Zr", 0.4818, 0.1655, 0.6573], ["O", 0.9791, 0.9676, 0.631], ["O", 0.1802, 0.8217, 0.6324], ["O", 0.996, 0.2201, 0.7464], ["Zr", 0.2853, 0.6165, 0.7245], ["O", 0.0078, 0.4941, 0.8558], ["O", 0.3226, 0.4604, 0.8013], ["Zr", 0.4813, 0.6169, 0.8202], ["O", 0.3395, 0.1653, 0.6303], ["O", 0.9826, 0.8618, 0.8041], ["O", 0.6616, 0.1234, 0.7387], ["Zr", 0.2645, 0.988, 0.8823], ["O", 0.8333, 0.8957, 0.9006], ["Lu", 0.7161, 0.6923, 0.8776], ["O", 0.3948, 0.728, 0.9089], ["O", 0.8169, 0.3034, 0.9109], ["Zr", 0.18, 0.1824, 0.9394], ["O", 0.1705, 0.3524, 0.9595], ["Zr", 0.5515, 0.185, 0.8266], ["Zr", 0.6191, 0.9424, 0.7193], ["Zr", 0.1923, 0.9729, 0.7799], ["O", 0.6703, 0.7932, 0.846], ["O", 0.655, 0.0177, 0.9185], ["O", 0.3131, 0.1644, 0.9625], ["O", 0.1812, 0.8145, 0.962], ["Zr", 0.8402, 0.3553, 0.659], ["O", 0.1976, 0.1557, 0.7869], ["Zr", 0.3554, 0.8365, 0.8205], ["O", 0.7881, 0.0241, 0.6889], ["O", 0.8155, 0.9973, 0.7962], ["O", 0.3337, 0.3469, 0.914], ["O", 0.5242, 0.9885, 0.8445], ["Zr", 0.0109, 0.6744, 0.9374], ["O", 0.2838, 0.4396, 0.7412], ["Zr", 0.1734, 0.3124, 0.7762], ["O", 0.4924, 0.9959, 0.634], ["Zr", 0.9834, 0.0478, 0.8795], ["O", 0.8381, 0.649, 0.9625], ["O", 0.829, 0.6147, 0.9103], ["O", 0.1505, 0.3144, 0.6281], ["O", 0.1642, 0.78, 0.8021], ["O", 0.8566, 0.6682, 0.6331], ["O", 0.2147, 0.1698, 0.7239], ["Lu", 0.8332, 0.8324, 0.7713], ["O", 0.8164, 0.1778, 0.6319], ["Lu", 0.2094, 0.6348, 0.8793], ["O", 0.9991, 0.0292, 0.9603], ["O", 0.0445, 0.008, 0.6835], ["Lu", 0.1558, 0.1473, 0.6478], ["O", 0.9993, 0.2961, 0.796], ["O", 0.6872, 0.8453, 0.962], ["O", 0.5256, 0.3767, 0.7391], ["Zr", 0.004, 0.3649, 0.9309], ["O", 0.5993, 0.3521, 0.8045], ["O", 0.7166, 0.1634, 0.8072], ["Zr", 0.3088, 0.8159, 0.6598], ["O", 0.3356, 0.6606, 0.8426], ["O", 0.7681, 0.3931, 0.751], ["Lu", 0.9035, 0.2986, 0.8336], ["Zr", 0.6599, 0.509, 0.9393], ["O", 0.9761, 0.327, 0.682], ["O", 0.5153, 0.815, 0.8041], ["Zr", 0.3604, 0.3548, 0.711], ["Zr", 0.8046, 0.9978, 0.937], ["O", 0.1996, 0.2969, 0.6809], ["O", 0.5025, 0.5123, 0.9621], ["O", 0.3492, 0.6809, 0.9611], ["O", 0.3405, 0.6634, 0.6349], ["O", 0.3263, 0.9893, 0.6809], ["Zr", 0.4565, 0.3587, 0.8826], ["O", 0.6315, 0.6381, 0.7907], ["O", 0.9955, 0.1752, 0.9137], ["O", 0.6567, 0.3126, 0.6336], ["O", 0.3947, 0.5479, 0.6907], ["O", 0.7244, 0.3065, 0.8544], ["Zr", 0.0251, 0.77, 0.8336], ["Zr", 0.1629, 0.9638, 0.7143], ["O", 0.4521, 0.786, 0.7369], ["O", 0.6576, 0.8437, 0.6314], ["O", 0.4832, 0.2845, 0.6893], ["O", 0.8832, 0.1121, 0.853], ["Zr", 0.3764, 0.5541, 0.9308], ["Zr", 0.9109, 0.8033, 0.6639], ["O", 0.0021, 0.4795, 0.634], ["O", 0.4014, 0.178, 0.8612], ["O", 0.6113, 0.3588, 0.9052]]}, "definitions": "The barrier for holes is the channel's valence edge less the insulator's, and that for electrons is the insulator's conduction edge less the channel's. By our own rule, the glass's valence edge passes over one filled level for every 20 anions, which in oxides usually puts it 0.2 to 0.7 eV under the highest, and with nitrogen can put it further. Its conduction edge passes over up to as many empty levels that are spread over fewer than ten atoms.", "run_times": ["r²SCAN and HSE06 on the channel's crystal (4 atoms): 11 s on 16 vCPUs (Intel Xeon).", "melt, quench and vibrations of the glass with PET-MAD, 6 runs (87 atoms): 1,240 to 1,305 s each on 4 vCPUs (AMD EPYC).", "r²SCAN relaxation of the glass in the DFT code, 6 runs (87 atoms): 275 to 957 s each on 16 vCPUs (Intel Xeon).", "levels of the glass in the DFT code, once with HSE06 and twice with dielectric-dependent PBE0, 6 runs (87 atoms): 251 to 501 s each on 16 vCPUs (Intel Xeon).", "melt and quench of the insulator on the channel with PET-MAD, 10 runs (293 atoms): 653 to 1,608 s each on 16 vCPUs (AMD EPYC, Intel Xeon).", "r²SCAN relaxation of the stack in the DFT code, 10 runs (383 atoms): 479 to 1,152 s each on 16 vCPUs (Intel Xeon)."]}